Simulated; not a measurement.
{"formula": "CrZrVO6", "space_group": "P4_2nm", "property": "relaxed structure and formation energy", "method": {"name": "r²SCAN+U (U = 1 eV on Cr and 1 eV on V)", "program": "dft", "known_error": "On oxides and halides with a U in our tests, it missed measured formation enthalpies by 0.03 eV per atom and volumes by 1% on average. Its competing phases and elements may have used any of our builds. Put on one zero, their energies agreed within 0.13 meV per atom in nine of ten, but about one magnetic run in fifty ended in another state."}, "notes": ["A learned potential took the relaxation's first steps, and DFT finished it. No distortion of lower symmetry was looked for, except any that an order of spins or orbitals brings, so the crystal may be unstable against one.", "The hull is built from a list of measured and predicted phases of these elements, in the same method. Most of those were relaxed by a learned potential and then loosely by DFT, which in a few left the potential's cell as it was.", "The energies of the metals with a U, and of O₂, F₂ and Cl₂, each have a shift that is fitted to measured formation enthalpies.", "A label such as O1 counts that element's sites, in the structure's order.", "Our list of phases has no other structure of this formula, so none was compared.", "In our tests on oxides, the gap in r²SCAN with a U missed measured ones by 0.5 eV on average, and was about as often too wide as too narrow.", "r²SCAN+U can choose the wrong magnetic order, or give one to a crystal that really has none."], "structure": {"cell": {"a": 4.633, "c": 9.026}, "sites": [["Cr", "2a", 0, 0, 0], ["Zr", "2a", 0, 0, 0.3293], ["V", "2a", 0, 0, 0.6629], ["O", "4c", 0.1824, 0.1824, 0.8293], ["O", "4c", 0.1965, 0.1965, 0.5198], ["O", "4c", 0.2086, 0.2086, 0.1618]], "relaxed_in": "r²SCAN+U (U = 1 eV on Cr and 1 eV on V)", "before_relaxation": {"source": "a calculated one from the Alexandria database", "space_group": "P4_2nm", "cell": {"a": 4.713, "c": 9.157}, "sites": [["Cr", "2a", 0, 0, 0], ["Zr", "2a", 0, 0, 0.3296], ["V", "2a", 0, 0, 0.6641], ["O", "4c", 0.183, 0.183, 0.8273], ["O", "4c", 0.1949, 0.1949, 0.5181], ["O", "4c", 0.2087, 0.2087, 0.1629]]}}, "values": {"formation_energy_eV_per_atom": -2.754, "energy_above_hull_meV_per_atom": 104, "band_gap_eV": 0.91, "gap_is_direct": false, "least_direct_gap_eV": 1.02, "density_g_per_cm3": 4.97, "volume_Å3_per_atom": 10.76, "magnetic_order": "ferromagnetic", "kind_of_order_is_decided_in_this_method": true, "net_moment_μB_per_formula_unit": 3.0, "dimensions_of_bonding": 3, "is_polar": true, "nearest_neighbours_Å": {"V–O": 1.82, "Cr–O": 1.95, "Zr–O": 2.04}, "neighbours": {"Cr": "6 O (2 at 1.95 and 4 at 2.00 Å) [CrO₆ octahedron, angles 76 to 99°]", "Zr": "6 O (2 at 2.04, 2 at 2.08 and 2 at 2.15 Å) [ZrO₆ octahedron, angles 74 to 101°]", "V": "6 O (2 at 1.82, 2 at 1.91 and 2 at 1.92 Å) [VO₆ octahedron, angles 77 to 97°]", "O1": "1 V at 1.92 Å, 1 Cr at 1.95 Å and 1 Zr at 2.08 Å", "O2": "1 V at 1.82 Å, 1 Cr at 2.00 Å and 1 Zr at 2.15 Å", "O3": "1 V at 1.91 Å, 1 Cr at 2.00 Å and 1 Zr at 2.04 Å"}, "shortest_distances_of_other_pairs_Å": {"Cr–Zr": 2.97, "Zr–V": 3.01, "Cr–V": 3.04}, "lowest_mixture_of_other_formulas": [{"formula": "CrVO4", "space_group": "Cmcm", "share_of_atoms": 0.667, "formation_energy_eV_per_atom": -2.367, "structure_is_from": "the Materials Project"}, {"formula": "ZrO2", "space_group": "P2_1/c", "share_of_atoms": 0.333, "formation_energy_eV_per_atom": -3.841, "structure_is_from": "the Materials Project"}], "energy_above_that_mixture_meV_per_atom": 104}, "notes_on_the_results": {"notes": ["Through its 6 O, Cr shares edges with 1 Zr and 1 V, and corners with 4 Zr and 4 V. Through its 6 O, Zr shares edges with 1 Cr and 1 V, and corners with 4 Cr and 4 V. Through its 6 O, V shares edges with 1 Cr and 1 Zr, and corners with 4 Cr and 4 Zr.", "The formation energy is relative to Cr's fitted energy, ω-Zr (not its usual form), V's fitted energy and O₂'s fitted energy.", "Occupations of the d shells' natural orbitals, out of 1 for each spin, with U = 1 eV on Cr and 1 eV on V: Cr, majority 0.97, 0.95 × 2, 0.33, 0.30 and minority 0.25, 0.23, 0.10, 0.09, 0.08; V, majority 0.38 × 2, 0.33, 0.32, 0.28 and minority 0.37, 0.35, 0.24, 0.22, 0.21.", "The band gap is indirect, from a point near k = (0.5, 0.5, 0.17) to Γ. Both edges of the gap belong to the majority spin. The least direct gap within one spin lies at a point near k = (0.5, 0.5, 0.08). Here k is in the reciprocal axes of the conventional cell."]}, "run_times": {"relaxation_and_ground_state": ["The learned potential PET-OMat, first guess at the structure, which DFT may not use (18 atoms): 11 s on 4 vCPUs (AMD EPYC).", "r²SCAN+U single point, 8 runs (18 atoms): from 15 s (100 k-points, light settings) to 42 s (200 k-points, spin-polarised) on 4 vCPUs (AMD EPYC), summing to 3.8 min.", "r²SCAN+U single point, 8 runs (spin-polarised): from 17 s (36 atoms, 75 k-points, light settings) to 34 s (36 atoms, 64 k-points, light settings) on 16 vCPUs (AMD EPYC), summing to 3.2 min.", "r²SCAN+U relaxation (18 atoms, 100 k-points, spin-polarised, 7 steps): 19 s on 16 vCPUs (AMD EPYC).", "r²SCAN+U single point with band energies, 3 runs (18 atoms, 200 k-points, spin-polarised): from 12 s (bands at 6 k-points) to 22 s (bands at 72 k-points) on 16 vCPUs (AMD EPYC), summing to 51 s.", "Together these used 86 vCPU-minutes."]}}